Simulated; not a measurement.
{"formula": "CaLaAgS3", "space_group": "Pnma", "property": "band gap", "method": {"name": "HSE06, without phonons or spin–orbit coupling, but for the values that name the coupling", "program": "dft", "known_error": "In our tests on 80 compounds of Cu or Ag, HSE06 missed the measured gap by 0.35 eV on average, and was usually too narrow."}, "notes": ["HSE06's band edges were sought on its k-mesh, at points where the ground state's bands lie at or near their edges, and where its own levels pointed to a narrower gap. So a place that symmetry doesn't fix is usually taken from those bands, and is only rough.", "Coordinates of k are in the reciprocal axes of the conventional cell."], "structure": {"cell": {"a": 11.436, "b": 4.157, "c": 11.662}, "sites": [["Ag", "4c", 0.2478, 0.25, 0.2159], ["Ca", "4c", 0.3343, 0.25, 0.4913], ["La", "4c", 0.4871, 0.25, 0.8175], ["S", "4c", 0.0482, 0.25, 0.1326], ["S", "4c", 0.216, 0.25, 0.8312], ["S", "4c", 0.3964, 0.25, 0.0596]], "relaxed_in": "r²SCAN", "starting_structure": "a calculated one from the Open Quantum Materials Database"}, "values": {"band_gap_eV": 2.63, "gap_type": "indirect", "valence_top_at": "Γ", "conduction_bottom_at": "near k = (0, 0, 0.33)", "least_direct_gap_eV": 2.67, "least_direct_gap_at": "Γ", "band_gap_with_spin_orbit_eV": 2.63}, "ground_state": {"method": "r²SCAN", "program": "dft", "energy_above_hull_meV_per_atom": 92, "band_gap_eV": 2.08, "magnetic_order": "none"}, "notes_on_the_results": {"notes": ["At their nearest, the two edges' k-points lie 0.18 Å⁻¹ apart.", "Spin–orbit coupling doesn't change the gap in r²SCAN on this structure, and so is taken not to change HSE06's."]}, "run_times": {"this_property": ["HSE06 single point with band energies (24 atoms, 24 k-points, bands at 3 k-points): 75 s on 32 vCPUs (Intel Xeon).", "r²SCAN+SOC single point with band energies (24 atoms, 20 k-points, with a search for the band edges over many further k-points): 53 s on 16 vCPUs (Intel Xeon).", "Together these used 54 vCPU-minutes.", "Of these, the runs added for a study of the band edges with spin–orbit coupling (methods run: r²SCAN+SOC) used 14 vCPU-minutes.", "A calculation may also rest on runs that weren't added for it."]}}